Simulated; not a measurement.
{"formula": "La8Ir3", "space_group": "R-3", "property": "Mössbauer parameters", "of": {"nucleus": "193Ir"}, "method": {"name": "r²SCAN", "program": "dft", "known_error": "These runs use's own PAW data, which differ from the ground state's."}, "notes": ["Spin–orbit coupling is left out, which can move the gradients at and beside Ir. In our tests it moved some heavy elements' by next to nothing, and Bi's in Bi₂Se₃ by over half."], "values": {"sites": {"Ir": {"isomer_shift_mm_per_s": 3.26, "quadrupole_splitting_mm_per_s": -3.27, "Vzz_1e21_V_per_m2": -20.7, "asymmetry": 0.38, "Vzz_axis": "at 60° to its shortest bond (to La)"}}}, "structure": {"cell": {"a": 10.136, "c": 12.306}, "sites": [["La", "6c", 0, 0, 0.1633], ["La", "18f", 0.0587, 0.2829, 0.612], ["Ir", "9d", 0.5, 0, 0.5]], "relaxed_in": "r²SCAN", "starting_structure": "a calculated one from the Alexandria database"}, "ground_state": {"method": "r²SCAN", "program": "dft", "energy_above_hull_meV_per_atom": 65, "magnetic_order": "none"}, "notes_on_the_results": {"notes": ["The parameters are for atoms at rest. Velocities are for the γ ray of 73 keV. The splitting has the sign of eQVzz, for the ground level's tabulated quadrupole moment Q of +751 mb (Stone, IAEA, INDC(NDS)-0833, 2021).", "By Löwdin's projections in the DFT code, Ir's d orbitals hold 8.04 electrons, and dxy + dx²−y² − (dxz + dyz)/2 − dz² is −0.03, with z along the axis of Vzz. These counts move charge from anions to cations, so they compare only between sites with like neighbours, and to about 0.03 electron. A positive imbalance makes Vzz more positive, but uneven p orbitals, which aren't counted, often outweigh it.", "The isomer shift is against Ir metal, from the density at the nucleus by a straight line that is fitted to the measured shifts of 7 sites. So few sites make the known error itself unsure, and five of them are complex ions, which we calculated in salts of our own choice."]}, "run_times": {"this_property": ["r²SCAN single point with electric field gradients (11 atoms, 648 k-points): 5.9 min on 4 vCPUs (Intel Xeon).", "r²SCAN single point with electric field gradients on a coarser k-mesh as a check (11 atoms, 250 k-points): 94 s on 4 vCPUs (Intel Xeon).", "r²SCAN single point (11 atoms, 250 k-points): 21 s on 16 vCPUs (Intel Xeon).", "Together these used 35 vCPU-minutes."]}}